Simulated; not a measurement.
{"formula": "V4W4Mo3", "space_group": "I4/mmm", "property": "Bader charges", "method": {"name": "r²SCAN, with Bader's analysis of the density", "program": "our DFT code", "known_error": "In our tests on over 100 crystals, our DFT code's and VASP's mean charges of an element differed by 0.01 e in the median, and by about 0.3 e at most, in perchlorates, where our DFT code's match a calculation with all the electrons."}, "notes": ["Sites are numbered by element in the order of the structure's list, and are given only where an element's atoms differ by 0.05 e or more.", "A Bader charge is not an oxidation state: in a salt it's usually smaller, and in an alloy it also counts how the atoms share the space.", "Our own script averages the atoms' charges, and gives any maximum of the density on a bond between two like atoms of a non-metal or metalloid to those atoms.", "Electrons between the atoms, as in an electride, count as an atom's unless the density has a maximum there.", "The values leave out spin–orbit coupling."], "values": {"mean_charges_e": {"V": 0.63, "W": -0.5, "Mo": -0.17}, "charges_of_unlike_sites_e": {"V1": 0.74, "V2": 0.51, "W1": -0.55, "W2": -0.44, "Mo1": 0.02, "Mo2": -0.27}, "mean_basin_volumes_Å3": {"V": 11.0, "W": 17.9, "Mo": 15.7}}, "structure": {"cell": {"a": 3.097, "c": 33.974}, "sites": [["V", "4e", 0, 0, 0.092], ["V", "4e", 0, 0, 0.2717], ["W", "4e", 0, 0, 0.1834], ["W", "4e", 0, 0, 0.4531], ["Mo", "2a", 0, 0, 0], ["Mo", "4e", 0, 0, 0.3632]], "relaxed_in": "r²SCAN", "starting_structure": "a calculated one from the Alexandria database"}, "ground_state": {"method": "r²SCAN", "program": "our DFT code", "energy_above_hull_meV_per_atom": 23, "magnetic_order": "none"}, "notes_on_the_results": {"notes": ["The remaining notes are on the crystal's structure and ground state.", "Another structure of this formula, one from Alexandria in space group C2/m, lies 11 meV per atom below the crystal."]}, "run_times": {"this_property": ["Our DFT code, r²SCAN single point with Bader charges (11 atoms, 484 k-points): 95 s on 4 vCPUs (Intel Xeon)."]}}